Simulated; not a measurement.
{"material": "amorphous SiO₂/largely crystalline HfO₂ with an oxide layer of 75% Ag and 25% Mg", "family": "dipole layers between amorphous silica and largely crystalline hafnia", "design": {"dopant": "Mg", "codopant": "Ag", "share": 75}, "added_cations_1e14_per_cm2": {"Ag": 5.44, "Mg": 1.81}, "method": "Learned potentials made this structure. NEP89 quenched the two films, and PET-MAD relaxed them, and then, with every mass set to 25 u, melted the middle of the stack at 5000 K, held it at 3200 K for 4.5 ps, cooled it to 1400 K in 9 ps and then to 100 K, and relaxed it. r²SCAN at 500 eV (PAW, Γ point, dipole correction) then relaxed it for up to 12 steps, towards 0.12 eV/Å. Atoms tagged 0 stayed where the potentials put them, and those tagged 2 moved as one body. The undoped stacks' and crystalline oxides' values were calculated beforehand in the DFT code, with the same PAW files. A threshold shift is the vacuum step of a blank, which is the same stack with a layer of HfO₂, less this stack's.", "check_against_measurements": "This method missed its check: for six elements, differences between mean shifts were 0.32 V off, where 0.25 was allowed and predicting no change gives 0.44. That supports a large change's direction, and not its size. The other quantities are unchecked. No measured shift was compared for Ag.", "limits": "There is no silicon channel, gate metal or fixed charge, and the layer was put at the interface by hand. The potentials have no explicit long-range electrostatics. PET-MAD's energies favour large dipoles more than r²SCAN's do, so it probably exaggerates differences between layers. The slab's free faces can set its gap. The melt's height is fixed by an assumed volume for each oxide, which the added thickness mostly repeats.", "note": "This is one small glass. Its step scatters from glass to glass by 0.6 to 1.2 V, depending on the layer, so only the mean of many is a prediction. A state's shares are as the DFT code divides it among the atoms, and another division would give other shares.", "zero_of_the_shifts": "The blank only adds HfO₂ to HfO₂, which should shift nothing, yet its vacuum step lies 0.26 ± 0.05 V from that of the stack with no layer, for an unknown cause. So the zero of these shifts is unsure by about that much, and those from the blank were mostly more negative than the measured ones.", "threshold_shift_of_all_cells_V": {"mean": -0.831, "standard_error": 0.078, "cells": 123, "mean_from_the_stack_with_no_layer": -0.569}, "r2SCAN": {"vacuum_step_hafnia_less_silica_eV": 2.181, "slab_gap_eV": 1.328, "highest_filled_state_shares": {"O": 0.86, "Si": 0.0, "Hf": 0.03, "Mg": 0.0, "Ag": 0.11}, "lowest_empty_state_shares": {"O": 0.61, "Si": 0.38, "Hf": 0.0, "Mg": 0.0, "Ag": 0.01}, "threshold_shift_V": -3.179, "largest_force_left_eV_per_angstrom": 0.5, "dopants": {"Ag": {"effective_coordination_number": 3.28, "oxygen_bond_angstrom": 2.325, "share_of_its_oxygens_on_Si": 0.24, "share_of_its_oxygens_on_Hf": 0.88}, "Mg": {"effective_coordination_number": 4.17, "oxygen_bond_angstrom": 1.982, "share_of_its_oxygens_on_Si": 0.78, "share_of_its_oxygens_on_Hf": 0.78}}, "Si_O_Si_bridges": 42, "oxygens_on_one_Si": 11, "O_O_bonds": 0}, "structure_from_the_learned_potentials": {"cell_angstrom": [10.5, 10.5, 29.0], "elements": "O O Si Si Si Si O Si O O O Si O O O O O O O O Si Si Si Si O O O O O O O Si O O O O O O Si O Si O O O Si Si Si Si O O Si Si Si O O O Si O O O O O O Si Si Si O O O O O O Hf O O O Hf O Hf O O Hf Hf O Hf O O O O Hf O Hf Hf O O O O O O O O O O O O O O O O Hf O O Hf Hf O Hf O O O O Hf Hf Hf O Hf Hf Hf Hf O O O O O O Hf O O O O Hf Hf O O Hf O Mg Ag Mg Ag O Ag O Ag O Ag Ag O", "tags": "0100001111100111010100100100001000100110110110111110111110110001001100001121112222212221222111221122212121111112122221121212122112112221121121211111111111111", "positions_angstrom": [[1.488, 1.186, 7.241], [3.5, 1.236, 10.361], [5.208, 3.607, 6.585], [2.001, 6.512, 8.806], [0.108, 1.765, 7.936], [2.524, 10.424, 7.015], [9.599, 5.438, 14.493], [8.03, 1.394, 11.944], [3.808, 3.147, 12.023], [0.307, 0.02, 14.286], [7.039, 2.585, 12.399], [10.142, 4.735, 8.236], [2.964, 9.984, 8.534], [9.15, 8.884, 15.347], [2.121, 1.128, 12.633], [8.077, 0.094, 12.871], [0.076, 7.246, 5.442], [4.171, 6.788, 18.72], [6.92, 10.474, 6.454], [2.933, 9.806, 14.255], [5.449, 0.636, 6.788], [6.545, 5.991, 6.727], [4.221, 4.704, 11.818], [3.738, 6.014, 6.45], [5.057, 3.62, 8.202], [6.748, 4.059, 10.287], [7.717, 6.801, 5.971], [5.443, 2.107, 6.108], [2.614, 6.814, 5.618], [1.752, 9.341, 6.084], [2.098, 7.014, 10.331], [5.653, 4.68, 9.265], [9.348, 0.839, 7.426], [1.266, 7.563, 7.81], [5.342, 9.629, 10.167], [9.539, 5.99, 7.415], [3.376, 6.123, 8.035], [1.986, 7.902, 12.788], [9.412, 6.004, 12.954], [9.103, 8.836, 6.557], [1.842, 0.528, 14.147], [0.14, 1.596, 9.505], [10.342, 3.314, 7.455], [9.44, 2.157, 11.658], [7.005, 4.144, 11.912], [9.23, 7.217, 6.371], [2.658, 2.133, 11.524], [3.094, 8.211, 13.984], [4.438, 5.119, 10.251], [9.604, 4.056, 9.701], [10.37, 2.845, 10.528], [4.172, 0.146, 9.413], [1.808, 6.57, 11.887], [8.325, 4.971, 12.259], [0.39, 5.844, 12.169], [10.177, 6.658, 16.828], [9.151, 7.927, 16.668], [7.96, 9.428, 8.651], [1.412, 3.077, 11.03], [7.44, 0.822, 10.447], [6.523, 4.466, 6.159], [3.907, 4.44, 6.022], [3.986, 0.092, 6.268], [6.789, 10.17, 9.602], [1.427, 7.761, 6.193], [8.323, 10.082, 7.224], [5.665, 4.849, 12.563], [3.024, 5.598, 12.394], [5.176, 6.732, 6.26], [1.083, 5.178, 8.846], [6.45, 5.825, 8.378], [5.37, 0.556, 8.407], [9.601, 0.341, 16.208], [7.648, 7.323, 16.826], [7.593, 4.446, 21.736], [10.49, 4.074, 17.675], [0.656, 5.875, 18.759], [1.528, 4.127, 15.255], [7.593, 8.227, 23.115], [0.598, 6.98, 21.534], [4.093, 4.452, 21.746], [5.844, 5.562, 22.019], [4.091, 8.23, 23.121], [6.971, 8.852, 19.029], [5.843, 0.318, 22.028], [0.593, 4.451, 21.745], [9.343, 1.681, 23.508], [2.28, 1.512, 15.318], [2.342, 1.686, 23.515], [4.093, 2.982, 23.139], [5.843, 1.683, 23.505], [6.14, 7.324, 18.239], [7.668, 4.33, 19.491], [2.389, 0.436, 19.85], [2.343, 9.378, 23.552], [2.343, 4.13, 23.558], [9.885, 2.35, 15.748], [7.704, 4.696, 17.55], [9.339, 4.126, 23.557], [0.596, 9.705, 21.735], [4.085, 1.733, 21.552], [2.194, 5.77, 17.354], [2.342, 6.936, 23.499], [2.526, 7.377, 15.28], [7.592, 1.728, 21.55], [5.012, 1.434, 17.431], [4.635, 7.949, 13.595], [4.936, 4.522, 16.901], [7.838, 0.547, 17.025], [3.781, 4.77, 18.632], [0.446, 0.929, 17.571], [4.081, 6.981, 21.535], [9.016, 4.151, 16.034], [0.595, 8.228, 23.12], [5.845, 9.374, 23.547], [2.343, 0.324, 22.033], [7.593, 9.701, 21.729], [5.738, 0.528, 19.898], [6.25, 5.702, 19.682], [4.091, 9.705, 21.736], [7.579, 0.33, 19.009], [0.593, 2.981, 23.14], [6.245, 2.988, 17.134], [9.344, 6.931, 23.487], [0.967, 9.868, 18.834], [9.343, 5.562, 22.019], [2.343, 5.568, 22.024], [3.001, 7.73, 17.351], [7.534, 2.449, 18.772], [5.846, 4.128, 23.558], [5.093, 3.355, 19.299], [2.164, 5.174, 19.874], [5.841, 6.934, 23.486], [0.595, 1.733, 21.553], [7.593, 2.979, 23.136], [2.715, 2.93, 18.195], [9.414, 0.123, 19.861], [9.342, 9.371, 23.545], [7.345, 3.222, 15.513], [1.355, 2.747, 16.644], [9.344, 0.318, 22.028], [2.375, 9.596, 17.452], [7.591, 6.975, 21.532], [4.111, 1.575, 19.272], [1.275, 7.808, 18.886], [1.102, 5.956, 15.564], [3.708, 4.209, 15.129], [9.458, 9.23, 13.479], [6.227, 9.386, 13.257], [8.974, 7.519, 12.805], [0.257, 2.72, 19.598], [9.356, 5.41, 19.835], [4.465, 10.321, 16.081], [9.693, 9.109, 17.692], [6.236, 7.164, 14.989], [9.035, 8.098, 20.038], [4.929, 8.183, 16.829]]}, "structure_after_r2SCAN": {"cell_angstrom": [10.5, 10.5, 29.0], "elements": "O O Si Si Si Si O Si O O O Si O O O O O O O O Si Si Si Si O O O O O O O Si O O O O O O Si O Si O O O Si Si Si Si O O Si Si Si O O O Si O O O O O O Si Si Si O O O O O O Hf O O O Hf O Hf O O Hf Hf O Hf O O O O Hf O Hf Hf O O O O O O O O O O O O O O O O Hf O O Hf Hf O Hf O O O O Hf Hf Hf O Hf Hf Hf Hf O O O O O O Hf O O O O Hf Hf O O Hf O Mg Ag Mg Ag O Ag O Ag O Ag Ag O", "tags": "0100001111100111010100100100001000100110110110111110111110110001001100001121112222212221222111221122212121111112122221121212122112112221121121211111111111111", "positions_angstrom": [[1.488, 1.186, 7.241], [3.516, 1.3, 10.295], [5.208, 3.607, 6.585], [2.001, 6.512, 8.806], [0.108, 1.765, 7.936], [2.524, 10.424, 7.015], [9.57, 5.806, 14.33], [8.104, 1.516, 12.002], [3.834, 3.226, 11.964], [0.394, 0.154, 14.301], [7.118, 2.735, 12.378], [10.142, 4.735, 8.236], [2.964, 9.984, 8.534], [8.812, 9.21, 15.14], [2.043, 1.252, 12.516], [8.21, 0.314, 13.004], [0.076, 7.246, 5.442], [4.085, 7.237, 18.499], [6.92, 10.474, 6.454], [3.053, 10.077, 14.12], [5.449, 0.636, 6.788], [6.545, 5.991, 6.727], [4.242, 4.789, 11.792], [3.738, 6.014, 6.45], [5.057, 3.62, 8.202], [6.768, 4.089, 10.26], [7.717, 6.801, 5.971], [5.443, 2.107, 6.108], [2.614, 6.814, 5.618], [1.752, 9.341, 6.084], [2.157, 7.09, 10.274], [5.653, 4.68, 9.265], [9.348, 0.839, 7.426], [1.266, 7.563, 7.81], [5.36, 9.658, 10.174], [9.539, 5.99, 7.415], [3.376, 6.123, 8.035], [2.096, 8.101, 12.642], [9.445, 6.262, 12.775], [9.103, 8.836, 6.557], [1.906, 0.733, 14.094], [0.123, 1.621, 9.503], [10.342, 3.314, 7.455], [9.505, 2.282, 11.663], [7.058, 4.28, 11.879], [9.23, 7.217, 6.371], [2.68, 2.223, 11.447], [3.147, 8.476, 13.89], [4.44, 5.16, 10.211], [9.59, 4.09, 9.677], [10.408, 2.907, 10.503], [4.172, 0.146, 9.413], [1.877, 6.719, 11.849], [8.345, 5.202, 12.108], [0.443, 6.013, 12.064], [10.094, 7.069, 16.602], [9.02, 8.307, 16.506], [7.96, 9.428, 8.651], [1.471, 3.18, 10.88], [7.515, 0.802, 10.527], [6.523, 4.466, 6.159], [3.907, 4.44, 6.022], [3.986, 0.092, 6.268], [6.841, 10.17, 9.68], [1.427, 7.761, 6.193], [8.323, 10.082, 7.224], [5.696, 4.963, 12.496], [3.055, 5.703, 12.344], [5.176, 6.732, 6.26], [1.083, 5.178, 8.846], [6.45, 5.825, 8.378], [5.37, 0.556, 8.407], [9.468, 0.714, 15.977], [7.574, 7.685, 16.816], [7.528, 5.032, 21.522], [10.439, 4.465, 17.482], [0.557, 6.325, 18.567], [1.396, 4.459, 15.065], [7.528, 8.813, 22.901], [0.533, 7.566, 21.32], [4.028, 5.038, 21.532], [5.778, 6.149, 21.805], [4.026, 8.816, 22.907], [6.855, 9.398, 18.852], [5.778, 0.905, 21.814], [0.528, 5.037, 21.531], [9.278, 2.267, 23.294], [2.27, 1.883, 15.127], [2.277, 2.272, 23.301], [4.028, 3.568, 22.925], [5.778, 2.269, 23.292], [6.068, 7.831, 18.109], [7.572, 4.795, 19.329], [2.298, 0.986, 19.638], [2.278, 9.964, 23.338], [2.278, 4.717, 23.344], [9.774, 2.713, 15.541], [7.67, 5.084, 17.368], [9.274, 4.712, 23.343], [0.531, 10.291, 21.522], [4.02, 2.319, 21.338], [2.11, 6.184, 17.166], [2.276, 7.522, 23.285], [2.392, 7.76, 15.153], [7.526, 2.314, 21.336], [4.895, 1.992, 17.191], [4.67, 8.039, 13.631], [4.877, 4.986, 16.65], [7.715, 0.998, 16.828], [3.653, 5.242, 18.424], [0.376, 1.303, 17.299], [4.016, 7.567, 21.321], [8.971, 4.546, 15.86], [0.53, 8.814, 22.906], [5.78, 9.96, 23.333], [2.278, 0.91, 21.819], [7.528, 10.287, 21.515], [5.659, 1.081, 19.68], [6.223, 6.23, 19.482], [4.026, 10.292, 21.522], [7.513, 0.842, 18.84], [0.528, 3.567, 22.926], [6.222, 3.454, 16.934], [9.279, 7.517, 23.273], [0.937, 10.336, 18.631], [9.278, 6.148, 21.805], [2.278, 6.154, 21.81], [2.892, 8.174, 17.172], [7.456, 2.908, 18.57], [5.781, 4.714, 23.344], [5.038, 3.881, 19.05], [2.088, 5.674, 19.666], [5.776, 7.52, 23.272], [0.53, 2.319, 21.339], [7.528, 3.565, 22.922], [2.63, 3.402, 17.982], [9.365, 0.639, 19.63], [9.277, 9.958, 23.331], [7.272, 3.707, 15.273], [1.266, 3.067, 16.466], [9.279, 0.904, 21.814], [2.417, 10.074, 17.337], [7.526, 7.561, 21.318], [4.027, 2.093, 19.086], [1.181, 8.26, 18.638], [1.047, 6.304, 15.424], [3.574, 4.248, 14.958], [9.577, 9.422, 13.377], [6.539, 9.284, 14.287], [9.095, 7.783, 12.518], [0.108, 3.205, 19.389], [9.269, 5.899, 19.612], [5.007, 10.604, 16.277], [9.651, 9.547, 17.407], [5.227, 6.447, 15.096], [8.976, 8.642, 19.827], [4.857, 8.517, 16.554]]}, "run_times": ["melt and quench of 2 cells with the learned potential PET-MAD, 64 runs (157 atoms): 2,581 to 6,597 s each on 4 vCPUs (AMD EPYC, Intel Xeon).", "r²SCAN relaxation, 125 runs (157 atoms): 120 to 1,118 s each on 16 vCPUs (AMD EPYC, Intel Xeon).", "HSE06 single point, 4 runs (157 atoms): 373 to 488 s each on 16 vCPUs (AMD EPYC)."]}